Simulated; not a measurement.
{"material": "amorphous Si₀.₇Y₀.₃O₁.₃₅N₀.₃₄ on GaN", "family": "amorphous insulators on GaN and silicon carbide", "design": {"channel": "GaN", "host": "Si", "guest": "Y", "share": 0.3, "nitrogen": 0.2}, "what": "one cell of amorphous Si₀.₇Y₀.₃O₁.₃₅N₀.₃₄", "formula": "Y13N15O57Si30", "method": "Quenched from the melt with the learned potential PET-MAD, which also gave the vibrations, and relaxed with its cell in r²SCAN (our DFT code). The gap with vibrations is from one snapshot, so its difference from the gap at rest is noisy. A gap is at Γ. It passes over one filled level for every 20 anions, and up to as many empty ones that are spread over fewer than ten atoms. The optical permittivity is from r²SCAN in VASP.", "check_against_measurements": {"summary": "Barriers for holes were compared with 18 photoemission values from three groups, mostly of simple oxides on GaN. A change of insulator within one group's values was 0.63 eV off, against 1.03 eV for predicting no change, but among the metal oxides alone it was hardly better than predicting no change. Barriers for electrons failed the same check (1.6 eV off, no better than no change), and oxynitrides, the interface's own dipole and the other properties are unchecked.", "properties": {"barrier for holes": {"bar": "missed, with an error in a change of 0.63 eV, where 0.5 was allowed and predicting no change gives 1.03", "least_change_taken_as_resolved": "0.65 eV"}}, "failed": {"barrier for electrons": "an error in a change of 1.63 eV, against a bar of 0.50 and 1.60 for predicting no change"}}, "known_limit": "Against 12 measured cases on GaN and SiC, ten of this method's conduction edges were within about 0.8 eV, as often high as low. MgO's was about 3 eV too low, and that of an oxide of Al and Ti 1.5 eV too high. So a change in the barrier for electrons between insulators was no better than predicting none.", "caveats": ["By our own rule, a cell is partly crystallised if its cations' strongest Bragg peak is over half a perfect crystal's. Glassy ones have 0.15 to 0.4 of it, and some lie between.", "The hybrid's gaps of these glasses can miss those of real films by about 2 eV either way. Silica's is 9.9 eV against a measured 8.9 (Afanas'ev and Stesmans, 2000), and MgO's barriers on GaN are 2.3 eV for holes and 0.1 for electrons, against a measured 1.2 and 2.8 (Supardan and colleagues, 2019)."], "quench_ps": 13.8, "partly_crystallised": false, "density_g_cm3": 3.307, "optical_permittivity_zz": 2.995, "gap_ev": {"r2scan": 3.81, "hse06": 4.743, "dielectric_dependent_pbe0": 6.198, "dielectric_dependent_pbe0_with_vibrations": 5.947}, "cations": {"Si": {"anions_around": 4.033, "median_bond_angstrom": 1.648}, "Y": {"anions_around": 6.154, "median_bond_angstrom": 2.36}}, "largest_force_left_ev_angstrom": 0.041, "structure_from_learned_potential": {"lattice_angstrom": [[11.688, 0.0, 0.0], [0.0, 11.688, 0.0], [0.0, 0.0, 11.688]], "sites_fractional": [["O", 0.6136, 0.494, 0.3251], ["O", 0.2794, 0.2845, 0.1772], ["O", 0.7534, 0.235, 0.8389], ["O", 0.2766, 0.5685, 0.2693], ["Si", 0.3104, 0.5929, 0.4029], ["O", 0.46, 0.0758, 0.8837], ["O", 0.0599, 0.9461, 0.6866], ["Si", 0.4257, 0.0433, 0.2983], ["Y", 0.7604, 0.4168, 0.8829], ["Si", 0.2332, 0.8484, 0.3689], ["N", 0.975, 0.7701, 0.8125], ["Si", 0.5575, 0.8283, 0.6807], ["Si", 0.2059, 0.6457, 0.176], ["O", 0.5422, 0.0099, 0.3622], ["Si", 0.9731, 0.9178, 0.7863], ["O", 0.9503, 0.1616, 0.7297], ["Si", 0.8722, 0.4671, 0.5997], ["Y", 0.3292, 0.4621, 0.9971], ["Si", 0.0412, 0.137, 0.8359], ["Si", 0.8008, 0.8984, 0.616], ["O", 0.4443, 0.6121, 0.4249], ["N", 0.7563, 0.1092, 0.1615], ["O", 0.1531, 0.3566, 0.0236], ["O", 0.3316, 0.9671, 0.7405], ["Si", 0.221, 0.7618, 0.5699], ["Si", 0.6944, 0.8352, 0.0565], ["O", 0.0488, 0.2315, 0.1912], ["N", 0.9688, 0.1666, 0.4702], ["O", 0.4725, 0.5412, 0.0714], ["N", 0.9172, 0.4185, 0.0174], ["O", 0.7825, 0.6413, 0.8256], ["Si", 0.0821, 0.4633, 0.7086], ["O", 0.435, 0.055, 0.1601], ["Y", 0.3421, 0.1798, 0.7462], ["Y", 0.718, 0.9717, 0.3124], ["O", 0.7059, 0.4344, 0.0721], ["Y", 0.4421, 0.7197, 0.9628], ["Si", 0.0592, 0.8449, 0.2332], ["N", 0.8431, 0.97, 0.4964], ["O", 0.8037, 0.8314, 0.9652], ["O", 0.5244, 0.2752, 0.6904], ["N", 0.1975, 0.3099, 0.3953], ["O", 0.0778, 0.5835, 0.17], ["O", 0.3685, 0.5898, 0.8541], ["Si", 0.3117, 0.2838, 0.3139], ["Y", 0.2613, 0.9609, 0.1038], ["O", 0.0438, 0.95, 0.1482], ["O", 0.1673, 0.1528, 0.7902], ["N", 0.2445, 0.9054, 0.5288], ["N", 0.5148, 0.8414, 0.8137], ["O", 0.377, 0.1633, 0.3495], ["Y", 0.0575, 0.0092, 0.5205], ["Si", 0.8272, 0.2235, 0.7242], ["O", 0.0923, 0.8967, 0.3636], ["O", 0.6622, 0.9059, 0.6263], ["Y", 0.5635, 0.5295, 0.5242], ["O", 0.5964, 0.4536, 0.8179], ["O", 0.3912, 0.3477, 0.8526], ["N", 0.7357, 0.1596, 0.3917], ["O", 0.3057, 0.2994, 0.6085], ["Si", 0.0256, 0.3515, 0.9553], ["Si", 0.4902, 0.3886, 0.7623], ["O", 0.6072, 0.2762, 0.243], ["Si", 0.1629, 0.242, 0.1119], ["O", 0.8445, 0.9487, 0.7392], ["O", 0.925, 0.6582, 0.0149], ["N", 0.8425, 0.7516, 0.623], ["O", 0.8938, 0.4342, 0.4719], ["O", 0.188, 0.1211, 0.0553], ["N", 0.9697, 0.5546, 0.6732], ["O", 0.0026, 0.0056, 0.8915], ["O", 0.6206, 0.7192, 0.0346], ["O", 0.7481, 0.5395, 0.6166], ["Si", 0.363, 0.9533, 0.6031], ["Si", 0.8358, 0.1211, 0.4896], ["Si", 0.2235, 0.3673, 0.526], ["Y", 0.5711, 0.1072, 0.0382], ["N", 0.9947, 0.2137, 0.9467], ["O", 0.3229, 0.9433, 0.3091], ["Si", 0.4164, 0.9419, 0.8568], ["Y", 0.5716, 0.1729, 0.5377], ["O", 0.0496, 0.4048, 0.8285], ["Si", 0.7464, 0.6619, 0.6873], ["O", 0.5674, 0.3442, 0.4682], ["Si", 0.9517, 0.636, 0.1499], ["O", 0.728, 0.8322, 0.1908], ["O", 0.2029, 0.5227, 0.7318], ["O", 0.763, 0.166, 0.6117], ["Si", 0.9761, 0.7028, 0.6766], ["Y", 0.0026, 0.3149, 0.3694], ["O", 0.3091, 0.6981, 0.6583], ["Si", 0.8333, 0.4233, 0.1298], ["O", 0.4332, 0.4942, 0.6711], ["N", 0.1938, 0.7873, 0.218], ["O", 0.2626, 0.6316, 0.0528], ["O", 0.4147, 0.0792, 0.5794], ["O", 0.6218, 0.9455, 0.0243], ["O", 0.0889, 0.7379, 0.6058], ["O", 0.2648, 0.5004, 0.4967], ["Si", 0.3285, 0.5774, 0.7245], ["O", 0.8469, 0.3629, 0.6931], ["O", 0.8309, 0.3259, 0.2345], ["O", 0.4159, 0.3777, 0.3122], ["Si", 0.5525, 0.3704, 0.3318], ["Si", 0.7371, 0.2158, 0.2573], ["Si", 0.8719, 0.7259, 0.907], ["O", 0.0983, 0.3827, 0.5958], ["O", 0.4602, 0.8546, 0.5846], ["O", 0.954, 0.7544, 0.2251], ["Y", 0.9462, 0.0959, 0.0834], ["O", 0.6126, 0.6947, 0.6599], ["N", 0.242, 0.7175, 0.4333], ["N", 0.3458, 0.8818, 0.9663], ["O", 0.851, 0.5499, 0.1969], ["Y", 0.6206, 0.5781, 0.1572]]}, "structure_after_r2scan": {"lattice_angstrom": [[11.687, -0.113, 0.302], [-0.113, 11.856, 0.075], [0.302, 0.075, 11.316]], "sites_fractional": [["O", 0.6349, 0.4741, 0.3332], ["O", 0.2845, 0.303, 0.1529], ["O", 0.7259, 0.2289, 0.8662], ["O", 0.2872, 0.5773, 0.2575], ["Si", 0.3318, 0.6023, 0.3883], ["O", 0.4652, 0.0751, 0.8737], ["O", 0.0323, 0.9239, 0.6729], ["Si", 0.4297, 0.0565, 0.2923], ["Y", 0.7401, 0.4239, 0.9007], ["Si", 0.2403, 0.8526, 0.3706], ["N", 0.9666, 0.7614, 0.8168], ["Si", 0.5595, 0.829, 0.6687], ["Si", 0.2137, 0.6577, 0.1708], ["O", 0.5388, 0.0329, 0.3684], ["Si", 0.9554, 0.9058, 0.791], ["O", 0.9227, 0.1569, 0.7428], ["Si", 0.8602, 0.4621, 0.612], ["Y", 0.3221, 0.4647, 0.0038], ["Si", 0.0278, 0.1283, 0.8282], ["Si", 0.8071, 0.8944, 0.6137], ["O", 0.4713, 0.6185, 0.3806], ["N", 0.7709, 0.1012, 0.1726], ["O", 0.1424, 0.3628, 0.0149], ["O", 0.3291, 0.9606, 0.747], ["Si", 0.2288, 0.7573, 0.5724], ["Si", 0.6882, 0.8379, 0.0716], ["O", 0.0636, 0.2209, 0.1913], ["N", 0.9724, 0.1789, 0.4802], ["O", 0.4702, 0.5395, 0.0649], ["N", 0.9052, 0.408, 0.0116], ["O", 0.7687, 0.6374, 0.8324], ["Si", 0.0798, 0.4677, 0.7007], ["O", 0.4498, 0.0638, 0.1503], ["Y", 0.326, 0.1778, 0.7489], ["Y", 0.7169, 0.9742, 0.3317], ["O", 0.7056, 0.4603, 0.0943], ["Y", 0.4432, 0.7196, 0.9592], ["Si", 0.0678, 0.8483, 0.2381], ["N", 0.8569, 0.9796, 0.5009], ["O", 0.8, 0.8159, 0.9802], ["O", 0.5121, 0.2695, 0.6953], ["N", 0.2076, 0.3294, 0.3808], ["O", 0.0882, 0.5929, 0.1687], ["O", 0.3724, 0.5862, 0.8522], ["Si", 0.3189, 0.2958, 0.292], ["Y", 0.2719, 0.9771, 0.1019], ["O", 0.0594, 0.9544, 0.1513], ["O", 0.1428, 0.1292, 0.7457], ["N", 0.2453, 0.9013, 0.5339], ["N", 0.5204, 0.8463, 0.8077], ["O", 0.3662, 0.1723, 0.3316], ["Y", 0.0687, 0.0273, 0.528], ["Si", 0.8033, 0.2215, 0.7433], ["O", 0.0981, 0.8971, 0.3723], ["O", 0.668, 0.8982, 0.6011], ["Y", 0.5609, 0.5216, 0.514], ["O", 0.5821, 0.4431, 0.8248], ["O", 0.3704, 0.3443, 0.8558], ["N", 0.7393, 0.1628, 0.4048], ["O", 0.2944, 0.3012, 0.609], ["Si", 0.0178, 0.3454, 0.9479], ["Si", 0.4774, 0.3826, 0.7653], ["O", 0.6177, 0.2631, 0.2415], ["Si", 0.1689, 0.2455, 0.0943], ["O", 0.8249, 0.9321, 0.7511], ["O", 0.9197, 0.6461, 0.0225], ["N", 0.844, 0.7468, 0.6191], ["O", 0.8847, 0.4232, 0.4824], ["O", 0.2154, 0.1357, 0.0284], ["N", 0.9605, 0.5504, 0.6786], ["O", 0.9911, 0.9982, 0.8896], ["O", 0.6014, 0.7299, 0.0636], ["O", 0.7387, 0.5367, 0.6217], ["Si", 0.3609, 0.953, 0.6044], ["Si", 0.8398, 0.1267, 0.5009], ["Si", 0.2353, 0.3774, 0.5153], ["Y", 0.5913, 0.1104, 0.0119], ["N", 0.0054, 0.2053, 0.9484], ["O", 0.3285, 0.9529, 0.3086], ["Si", 0.4216, 0.9422, 0.8563], ["Y", 0.5696, 0.1677, 0.541], ["O", 0.0448, 0.3859, 0.8107], ["Si", 0.7398, 0.6606, 0.6874], ["O", 0.5455, 0.3334, 0.4686], ["Si", 0.9597, 0.6366, 0.1581], ["O", 0.7208, 0.8409, 0.2082], ["O", 0.1986, 0.5258, 0.7348], ["O", 0.7501, 0.1638, 0.6262], ["Si", 0.974, 0.6981, 0.6766], ["Y", 0.0092, 0.3242, 0.3734], ["O", 0.3188, 0.6947, 0.6569], ["Si", 0.8327, 0.4299, 0.1399], ["O", 0.431, 0.4866, 0.6689], ["N", 0.2023, 0.7936, 0.2201], ["O", 0.2697, 0.6444, 0.0419], ["O", 0.402, 0.0823, 0.579], ["O", 0.6359, 0.9495, 0.0196], ["O", 0.098, 0.7193, 0.6097], ["O", 0.304, 0.5032, 0.4881], ["Si", 0.3286, 0.5735, 0.7239], ["O", 0.8261, 0.3602, 0.7125], ["O", 0.8353, 0.3237, 0.2382], ["O", 0.4335, 0.3805, 0.2833], ["Si", 0.5613, 0.3575, 0.3273], ["Si", 0.7472, 0.2102, 0.2627], ["Si", 0.8633, 0.7135, 0.916], ["O", 0.1052, 0.4084, 0.5732], ["O", 0.4629, 0.8626, 0.5763], ["O", 0.9614, 0.758, 0.2271], ["Y", 0.9515, 0.0904, 0.0944], ["O", 0.6092, 0.6946, 0.6541], ["N", 0.2642, 0.7211, 0.431], ["N", 0.3529, 0.881, 0.9735], ["O", 0.8758, 0.5392, 0.2181], ["Y", 0.582, 0.5849, 0.1858]]}, "run_times": ["r²SCAN and HSE06 on the channel's crystal in our DFT code (4 atoms): 11 s on 16 vCPUs (Intel Xeon).", "melt, quench and vibrations of the glass with PET-MAD, 6 runs (115 atoms): 2,150 to 2,981 s each on 4 vCPUs (AMD EPYC).", "r²SCAN relaxation of the glass in our DFT code, 6 runs (115 atoms): 141 to 360 s each on 16 vCPUs (AMD EPYC, Intel Xeon).", "levels of the glass in our DFT code, once with HSE06 and twice with dielectric-dependent PBE0, 6 runs (115 atoms): 164 to 288 s each on 16 vCPUs (AMD EPYC, Intel Xeon).", "melt and quench of the insulator on the channel with PET-MAD, 10 runs (294 atoms): 1,174 to 3,947 s each on 16 vCPUs (AMD EPYC, Intel Xeon).", "r²SCAN relaxation of the stack in our DFT code, 10 runs (384 atoms): 326 to 745 s each on 16 vCPUs (AMD EPYC, Intel Xeon)."]}